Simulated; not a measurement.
{"formula": "Tl4V2O7", "space_group": "P-3m1", "property": "electronic permittivity and Born charges", "method": {"name": "HSE06 perturbation theory, with the ions held, on the structure from r²SCAN", "program": "dft", "known_error": "In our tests of HSE06 on 19 crystals without moments, the electronic permittivity was typically 2% from the measured one, and at worst 35% too low."}, "notes": ["The indices and the reflectance, at normal incidence, hold well below the gap and above the vibrations, and the polarisability is by Clausius and Mossotti's relation. A single permittivity is a mean over directions, and the single index and the reflectance follow from the mean electronic permittivity. The principal indices are listed lowest first, and the birefringence is their spread.", "Tensors have x along a and y in the plane of a and b, and a Born tensor is that of the atom at its site's listed position, with a row for each direction of the field. An element's sites are numbered in the structure's order.", "The structure's stability wasn't tested in HSE06.", "The values leave out spin–orbit coupling.", "The remaining notes are on the crystal's structure and ground state.", "In our tests on thirteen oxides of pentavalent V, the gap in r²SCAN was from 13% narrower than the measured one to 30% wider, and more often wider.", "With spin–orbit coupling a gap in r²SCAN is usually too narrow, so it needn't be nearer the real one than the gap without."], "structure": {"cell": {"a": 5.955, "c": 7.734}, "sites": [["Tl", "2d", "1/3", "2/3", 0.0873], ["Tl", "2d", "1/3", "2/3", 0.5778], ["V", "2c", 0, 0, 0.2327], ["O", "1a", 0, 0, 0], ["O", "6i", 0.1556, 0.8444, 0.3014]], "relaxed_in": "r²SCAN", "starting_structure": "a measured one from the Crystallography Open Database"}, "values": {"electronic_permittivity": 4.77, "refractive_index": 2.18, "principal_refractive_indices": [2.082, 2.232, 2.232], "birefringence": 0.15, "reflectance_below_the_gap": 0.138, "electronic_polarisability_Å3_per_formula_unit": 31.6, "electronic_permittivity_tensor": [[4.98, 0, 0], [0, 4.98, 0], [0, 0, 4.34]], "born_charges_e": [{"site": "Tl1", "mean": 1.93, "tensor": [[1.98, 0, 0], [0, 1.98, 0], [0, 0, 1.82]]}, {"site": "Tl2", "mean": 2.05, "tensor": [[2.03, 0, 0], [0, 2.03, 0], [0, 0, 2.08]]}, {"site": "V", "mean": 4.27, "tensor": [[4.56, 0, 0], [0, 4.56, 0], [0, 0, 3.68]]}, {"site": "O1", "mean": -2.13, "tensor": [[-0.74, 0, 0], [0, -0.74, 0], [0, 0, -4.92]]}, {"site": "O2", "mean": -2.39, "tensor": [[-3.58, 1.47, -0.45], [1.47, -1.89, 0.26], [-0.39, 0.23, -1.71]]}]}, "ground_state": {"method": "r²SCAN", "program": "dft", "energy_above_hull_meV_per_atom": 0, "magnetic_order": "none"}, "run_times": {"this_property": ["HSE06 single point (13 atoms, 18 k-points): 11 s on 16 vCPUs (AMD EPYC).", "HSE06 DFPT permittivity and Born charges with their ground state (13 atoms, 18 k-points, further k-points of its own for the field's response): 45 s on 16 vCPUs (AMD EPYC).", "Together these used 15 vCPU-minutes."]}}